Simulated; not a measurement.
{"formula": "AgCoO2", "space_group": "P6_3/mmc", "property": "point defect", "of": {"defect": "S on O's site"}, "method": {"name": "HSE06 supercell at one k-point, with the atoms held where r²SCAN left them after a search in PBEsol, and corrected for its size", "program": "VASP 6.6.1, with our DFT code for the band gap and the permittivities, and pydefect 0.10.1 for the correction"}, "notes": ["Charges from +2 to −2 were calculated, in a supercell of 96 atoms whose images lie 9.9 Å apart. There, at one mean-value k-point, away from Γ, VASP relaxed 15 defect structures with PBEsol, and then, with r²SCAN, the best at each charge that the defect held. A relaxation stops, often at its first step in the second functional, once it is predicted to gain under 4 meV more in the first or 8 meV in the second, and that gain is counted. One that runs out of steps may have up to 50 meV left. The size correction (after Kumagai and Oba) uses a static permittivity of 11.3 to 13.0 by axis.", "VASP then ran HSE06 on one of the defect's structures and on the perfect cell, with the atoms held. Those are the states that were stable in r²SCAN or might become so, and the hybrid hasn't tested any other charge. The valence-band top is the perfect cell's highest level, moved by r²SCAN's step from its k-point to the true top, and the gap of 2.8 eV is HSE06's by our DFT code.", "An electron that might trap itself beside it wasn't sought. Only the nearest neighbours are listed, so longer bonds may be left out. The host's Co may turn high-spin beside a defect, which wasn't sought, so lower states may have been missed.", "HSE06 may make the gap of a non-magnetic compound of Co far too wide, as it does pyrite's by over 1 eV, so levels may lie nearer one edge or both than is given.", "The remaining notes are on the crystal's structure and ground state.", "r²SCAN puts Cu's and Ag's filled d levels too high, so such a compound's gap is typically 0.8 to 1.5 eV too narrow, and can close."], "values": {"host_band_gap_eV": 2.76, "stable_charges": [0], "transition_levels": []}, "structure": {"cell": {"a": 2.859, "c": 12.282}, "sites": [["Ag", "2c", "1/3", "2/3", 0.25], ["Co", "2a", 0, 0, 0], ["O", "4f", "1/3", "2/3", 0.0778]], "relaxed_in": "r²SCAN", "starting_structure": "a calculated one from the Materials Project"}, "ground_state": {"method": "r²SCAN", "program": "our DFT code", "energy_above_hull_meV_per_atom": 0, "magnetic_order": "none"}, "notes_on_the_results": {"notes": ["The defect is neutral at every Fermi level, with no level found in the gap. No positive state was found to be stable in the gap. No negative state was found to be stable in the gap.", "Counting from the valence-band top, the study from r²SCAN's energies, in the same gap, has no level in the gap.", "At a charge of 0, it has 3 Co at 2.11 Å and 1 Ag at 2.21 Å, where O had 3 Co at 1.91 Å and 1 Ag at 2.12 Å."], "on_the_method": {"known_error": "This sort of defect wasn't checked systematically, but donors' levels deeper than 0.1 eV were 0.3 eV from measured ones on average, and anion vacancies' 0.5 eV."}}, "run_times": {"this_property": ["Our DFT code, r²SCAN single point (8 atoms, 128 k-points): 3 s on 4 vCPUs (AMD EPYC 9R45).", "Our DFT code, HSE06 single point with band energies (8 atoms, 300 k-points, bands at 4 k-points): 50 s on 16 vCPUs (Intel Xeon).", "Our DFT code, r²SCAN single point with band energies (8 atoms, 300 k-points, bands at 4 k-points): 6 s on 4 vCPUs (Intel Xeon).", "Our DFT code, r²SCAN DFPT Γ-point phonons, permittivity and Born charges with their ground state (8 atoms, 363 k-points, further k-points of its own for the field's response): 21 s on 16 vCPUs (AMD EPYC).", "pydefect, finite-size charge corrections, 13 runs: 2 to 3 s each on 4 vCPUs, summing to 32 s.", "Its runs, timed or not, include those on the perfect crystal, and the semilocal search for the defect's structures."]}}